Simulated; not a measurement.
{"formula": "ZnAlPSe", "space_group": "R3m", "property": "electronic permittivity and Born charges", "method": {"name": "HSE06 perturbation theory, with the ions held, on the structure from r²SCAN", "program": "dft", "known_error": "In our tests of HSE06 on 19 crystals without moments, the electronic permittivity was typically 2% from the measured one, and at worst 35% too low."}, "notes": ["Those differ slightly, which adds to the error of any difference between the runs, and can by itself fail a check.", "The indices and the reflectance, at normal incidence, hold well below the gap and above the vibrations, and the polarisability is by Clausius and Mossotti's relation. A single permittivity is a mean over directions, and the single index and the reflectance follow from the mean electronic permittivity. The principal indices are listed lowest first, and the birefringence is their spread.", "Tensors have x along a and y in the plane of a and b, and a Born tensor is that of the atom at its site's listed position, with a row for each direction of the field.", "The structure's stability wasn't tested in HSE06.", "The remaining notes are on the crystal's structure and ground state.", "The gap in r²SCAN is typically 20 to 30% too narrow, by our tests."], "caution": "Some of these results are doubtful; see the notes after them.", "structure": {"cell": {"a": 3.924, "c": 19.337}, "sites": [["Zn", "3a", 0, 0, 0], ["Al", "3a", 0, 0, 0.4908], ["P", "3a", 0, 0, 0.1207], ["Se", "3a", 0, 0, 0.617]], "relaxed_in": "r²SCAN", "starting_structure": "a calculated one, made by putting other elements into a structure from the Materials Project or the Crystallography Open Database and relaxing it with the learned potential PET-OMat"}, "values": {"electronic_permittivity": 6.62, "refractive_index": 2.57, "principal_refractive_indices": [2.565, 2.565, 2.592], "birefringence": 0.027, "reflectance_below_the_gap": 0.194, "electronic_polarisability_Å3_per_formula_unit": 13.4, "electronic_permittivity_tensor": [[6.58, 0, 0], [0, 6.58, 0], [0, 0, 6.72]], "born_charges_e": [{"site": "Zn", "mean": 1.93, "tensor": [[1.93, 0, 0], [0, 1.93, 0], [0, 0, 1.95]]}, {"site": "Al", "mean": 2.37, "tensor": [[2.33, 0, 0], [0, 2.33, 0], [0, 0, 2.43]]}, {"site": "P", "mean": -2.18, "tensor": [[-2.32, 0, 0], [0, -2.32, 0], [0, 0, -1.9]]}, {"site": "Se", "mean": -2.12, "tensor": [[-1.94, 0, 0], [0, -1.94, 0], [0, 0, -2.48]]}]}, "ground_state": {"method": "r²SCAN", "program": "dft", "energy_above_hull_meV_per_atom": 9, "magnetic_order": "none"}, "notes_on_the_results": {"notes": ["The field's k-mesh was a little too coarse. So HSE06's response is corrected by two thirds of the change that r²SCAN shows from that mesh to a converged one, since HSE06's electronic permittivity changed by about that share in our tests. Uncorrected, the mean electronic permittivity is 6.58."]}, "run_times": {"this_property": ["HSE06 single point (4 atoms, 49 k-points): 8 s on 16 vCPUs (AMD EPYC).", "HSE06 DFPT permittivity and Born charges with their ground state, 2 runs (4 atoms): 75 s (49 k-points) and 3.3 min (196 k-points) on 16 vCPUs (AMD EPYC).", "r²SCAN DFPT permittivity and Born charges with their ground state (4 atoms, 196 k-points): 1.8 min on 4 vCPUs (Intel Xeon).", "r²SCAN DFPT permittivity and Born charges with their ground state (4 atoms, 196 k-points, 196-point k-mesh for the density and further k-points of its own for the field's response): 23 s on 4 vCPUs (AMD EPYC).", "Together these used 84 vCPU-minutes."]}}